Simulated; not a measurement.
{"formula": "K2Sr2UO6", "space_group": "C2/m", "property": "relaxed structure and formation energy", "method": {"name": "r²SCAN", "program": "dft", "known_error": "On compounds of Pa to Cm in our tests, with or without rVV10, it missed over 50 measured formation enthalpies by 0.07 to 0.08 eV per atom and 147 volumes by 2.2% on average. Its competing phases and elements may have used any of our builds. Put on one zero, their energies agreed within 0.13 meV per atom in nine of ten, but about one magnetic run in fifty ended in another state."}, "notes": ["A learned potential took the relaxation's first steps, and DFT finished it. No distortion of lower symmetry was looked for, except any that an order of spins or orbitals brings, so the crystal may be unstable against one.", "The values with spin–orbit coupling rest on a further run, with no atom moved. All the others leave it out. With Pa to Cm we haven't tested the coupling's effect on the formation energy against measurement, and it can differ much between functionals and between programs.", "The hull is built from a list of measured and predicted phases of these elements, in the same method. Most of those were relaxed by a learned potential and then loosely by DFT, which in a few left the potential's cell as it was.", "In our tests the cohesive energies of Th to Cm missed by up to 1 eV per atom.", "A label such as O1 counts that element's sites, in the structure's order.", "The formation energy is relative to bcc K, fcc Sr (ferromagnetic in r²SCAN, unlike the real metal; the moments lower that metal by about 8 meV per Sr atom), α-U and O₂ molecules.", "Our list of phases has no other structure of this formula, so none was compared.", "Uranium has no stable isotope, so this crystal is radioactive.", "Where empty 5f levels set the gap, that in r²SCAN can be far narrower than a hybrid functional's, and we haven't tested it against measurement.", "With spin–orbit coupling a gap in r²SCAN is usually too narrow, so it needn't be nearer the real one than the gap without."], "values": {"formation_energy_eV_per_atom": -2.89, "energy_above_hull_meV_per_atom": 28, "cohesive_energy_eV_per_atom": 5.42, "band_gap_eV": 2.63, "gap_is_direct": true, "least_direct_gap_eV": 2.63, "density_g_per_cm3": 4.63, "volume_Å3_per_atom": 19.13, "magnetic_order": "none", "formation_energy_with_spin_orbit_eV_per_atom": -2.914, "band_gap_with_spin_orbit_eV": 2.29, "least_direct_gap_with_spin_orbit_eV": 2.29, "dimensions_of_bonding": 3, "is_polar": false, "nearest_neighbours_Å": {"U–O": 2.08, "Sr–O": 2.47, "K–O": 2.76}, "neighbours": {"K": "6 O (2 at 2.76, 2 at 2.78 and 2 at 3.07 Å)", "Sr": "6 O (2 at 2.47, 2 at 2.52 and 2 at 2.56 Å)", "U": "6 O (2 at 2.08 and 4 at 2.11 Å) [UO₆ octahedron, angles 84 to 96°]", "O1": "1 U at 2.08 Å, 2 Sr at 2.52 Å and 2 K at 2.76 Å", "O2": "1 U at 2.11 Å, 2 Sr at 2.47 and 2.56 Å and 2 K at 2.78 and 3.07 Å"}, "shortest_distances_of_other_pairs_Å": {"Sr–Sr": 3.46, "Sr–U": 3.59, "K–K": 3.61, "K–Sr": 3.74, "K–U": 3.75}, "lowest_mixture_of_other_formulas": [{"formula": "K4UO5", "space_group": "P-1", "share_of_atoms": 0.455, "formation_energy_eV_per_atom": -2.471, "structure_is_from": "the Materials Project"}, {"formula": "Sr3UO6", "space_group": "R-3", "share_of_atoms": 0.455, "formation_energy_eV_per_atom": -3.353, "structure_is_by_analogy": true}, {"formula": "SrO", "space_group": "Fm-3m", "share_of_atoms": 0.091, "formation_energy_eV_per_atom": -2.976, "structure_is_from": "the Materials Project"}], "energy_above_that_mixture_meV_per_atom": 28}, "structure": {"cell": {"a": 6.345, "b": 10.649, "c": 6.563, "beta": 108.35}, "sites": [["K", "4g", 0, 0.1695, 0], ["Sr", "4h", 0, 0.3375, 0.5], ["U", "2c", 0, 0, 0.5], ["O", "4i", 0.2139, 0, 0.3155], ["O", "8j", 0.1966, 0.1471, 0.6789]], "relaxed_in": "r²SCAN", "before_relaxation": {"source": "a calculated one from the Alexandria database", "space_group": "C2/m", "cell": {"a": 6.383, "b": 10.743, "c": 6.653, "beta": 107.8}, "sites": [["K", "4g", 0, 0.1665, 0], ["Sr", "4h", 0, 0.3371, 0.5], ["U", "2c", 0, 0, 0.5], ["O", "4i", 0.2159, 0, 0.317], ["O", "8j", 0.1941, 0.1465, 0.6773]]}}, "notes_on_the_results": {"notes": ["Through its 6 O, Sr shares edges with 3 Sr and 3 U. Through its 6 O, U shares edges with 6 Sr. That count leaves out K.", "The Sr₃UO₆ in the mixture lies 6 meV per atom below a measured form, which is in space group P2_1/c (COD 2001752).", "No moments survive from a start with parallel spins.", "The band gap is direct, at a point near k = (0.37, 1, −0.12). The conduction bands are as low at the zone-boundary point k = (0.5, 0.5, −0.5), to within 0.01 eV. Here k is in the reciprocal axes of the conventional cell."]}, "run_times": {"relaxation_and_ground_state": ["The learned potential PET-OMat, first guess at the structure, which DFT may not use (11 atoms): 12 s on 4 vCPUs (AMD EPYC).", "r²SCAN single point, 3 runs (11 atoms): from 6 s (30 k-points) to 19 s (45 k-points, spin-polarised) on 4 vCPUs (AMD EPYC), summing to 38 s.", "r²SCAN relaxation (11 atoms, 45 k-points, 7 steps): 29 s on 4 vCPUs (AMD EPYC).", "r²SCAN single point with band energies, 2 runs (11 atoms, 45 k-points): 7 s (bands at 24 k-points) and 12 s (bands at 85 k-points) on 4 vCPUs (AMD EPYC).", "r²SCAN+SOC single point with band energies, 2 runs (11 atoms, 30 k-points): 12 s (bands at 13 k-points) and 19 s (with a search for the band edges over many further k-points) on 16 vCPUs (Intel Xeon).", "Together these used 15 vCPU-minutes."]}}